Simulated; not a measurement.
{"formula": "Ca2PtGeSi2", "space_group": "Fmmm", "property": "plasma frequency and Fermi velocity", "method": {"name": "r²SCAN", "program": "The DFT code and BoltzTraP2 26.3.1", "known_error": "In our tests on 28 metals, its plasma frequencies missed the measured ones by 13% in the median and were mostly too high, most of all in the magnets Fe and FeSn, at 1.7 and 2.6 times the measured."}, "notes": ["BoltzTraP2 interpolated the bands from 381 irreducible k-points. The sums over the Fermi surface are at 300 K, without spin–orbit coupling. The plasma frequency is Drude's, unscreened. All electrons are taken to have one mean free path λ, which isn't calculated. Correlations that make electrons heavier are left out."], "structure": {"cell": {"a": 8.228, "b": 8.655, "c": 14.285}, "sites": [["Ca", "8f", 0.25, 0.25, 0.25], ["Ca", "8h", 0, 0.2457, 0], ["Pt", "8i", 0, 0, 0.1638], ["Ge", "8i", 0, 0, 0.3353], ["Si", "16n", 0.2457, 0, 0.082]], "relaxed_in": "r²SCAN", "starting_structure": "a calculated one from the Open Quantum Materials Database"}, "values": {"plasma_frequency_eV": 3.13, "rms_fermi_velocity_1e5_m_per_s": 4.97, "resistivity_times_mean_free_path_1e-16_ohm_m2": 26.4, "lowest_plasma_frequency_eV": 2.18, "highest_plasma_frequency_eV": 3.6, "resistivity_times_mean_free_path_along_best_axis_1e-16_ohm_m2": 20.8, "resistivity_times_mean_free_path_along_worst_axis_1e-16_ohm_m2": 47.5}, "ground_state": {"method": "r²SCAN", "program": "dft", "energy_above_hull_meV_per_atom": 9, "magnetic_order": "none"}, "notes_on_the_results": {"notes": ["The plasma frequency is 3.60 eV along c, 3.43 along a and 2.18 along b, with a root mean square of 3.13. On their own k-mesh, these sums have 0.32 states per eV and atom at the Fermi level.", "The resistivity times λ is 20.8 × 10⁻¹⁶ Ω m² along c, 22.4 along a and 47.5 along b, with a harmonic mean of 26.4."]}, "run_times": {"this_property": ["r²SCAN single point with band energies, 5 runs (12 atoms, 192 k-points): from 7 s (bands at 62 k-points) to 25 s (bands at 381 k-points) on 16 vCPUs (AMD EPYC), summing to 95 s.", "BoltzTraP2, band interpolation and Boltzmann transport, 3 runs (12 atoms, 5 bands): from 2 s (62 irreducible k-points) to 4 s (381 irreducible k-points) on 4 vCPUs (AMD EPYC), summing to 9 s.", "Together these used 26 vCPU-minutes."]}}